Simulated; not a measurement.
{"property": "cleavage", "host": "CuZn", "host_structure": "B2", "plane": "(1 1 1)", "series": ["The cleavage of B2 CuZn", "The cleavage of B2 crystals on (1 1 1)"], "definition": "The work of separation is the energy to part the crystal at a cut, per unit area, and so is the sum of the two new faces' energies. The rigid one moves the two sides apart with no atom relaxed, and the traction is its slope with the opening. The cut is the one with the lowest relaxed work that was found in the plane's own cell, and the lowest work also counts any wider cell that was searched. Griffith's toughness is the stress intensity at which a sharp mode-I crack on this plane releases the lowest work, by anisotropic elasticity in plane strain. It is given as a range over the directions of the crack's front. It leaves out lattice trapping and plastic flow, so a ductile metal's real toughness is far higher. The z axis is the plane's normal, so a slab's upper face is (1 1 1).", "method": "r²SCAN in VASP 6.6.1 (a patched build), on 20 atoms that are 16.9 Å thick, in a cell of 4.13 × 4.13 Å at 60°, with about 12.5 Å of vacuum once they're apart. The learned potential PET-MAD ranked 2 cuts of the plane's own cell, and searched the lowest for other forms, in 60 relaxations from shakes and bursts of heat. It searched 1 doubled cell likewise, for reconstructions and stepped cuts, in 346 more. r²SCAN then relaxed the starts that are listed, and every value and structure here is DFT's. No atom was added or removed, and a reconstruction of a longer period would be missed. Proposed forms in which a layer peels off were left out, since in a metastable crystal they begin another phase. So were clean faces on which the search's heat or hard shakes had put an atom on another element's site, or sunk one metal below another, which takes diffusion. The slab's middle, with 6 of its atoms, was held as in the crystal. The rest was relaxed on 48 k-points, and the energy is on 144 k-points, with Methfessel–Paxton smearing of 0.2 eV and, where its faces differ, a dipole correction. A relaxation had that only if the slab has a gap and its two vacuum levels differ by over 1 eV. The closed cell has the same points in the plane, and its cut was opened by lengthening its third vector, with fewer points along that as it opens, which can move the curve's tail by up to 3% of the work. All values are from plane waves to 600 eV and the PAW datasets Cu_GW and Zn_GW. Stresses were corrected for the basis's Pulay stress. The clean cells were run without spin. PBEsol, RPBE and r²SCAN+rVV10 repeated the key energies, and the traction at r²SCAN's peak, as single points on its structures, strained to their own lattices, but for r²SCAN+rVV10, which is on r²SCAN's. The other functionals had the starting moments of r²SCAN's magnetic states, and tried no others. Bader's charges are from critic2. Neighbours are listed out to 3.08 Å, or to 1.22 times the nearest one's distance if that is more, and gaps are those on the k-mesh. There is no spin–orbit coupling, zero-point motion or temperature.", "known_errors": "The main method missed its check against published measurements, most of them taken from abstracts or at second hand: Griffith's toughness was off by 64% (1.3 MPa√m) at the median of 12 measured planes of metallic crystals, and too low in 9, as plastic flow adds to the real one, and the order was right in 60% of the pairs whose measurements differ by over 30%. The plane of lowest toughness was one that is seen to cleave most readily in 36 of 47 crystals. In a sample of planes, a finer k-mesh or a thicker slab moved the work by under 1%, but by 3% where a face reconstructs deeply. Single points in a second code, our DFT code, on the same structures gave most works within 2%, and all within about 4%. With dispersion a slab still attracts its images: twice the vacuum raised such functionals' works by up to 0.013 J/m², which is 3% of a layered crystal's. A harder search of the wider cells was then added wherever a wider form competes, except in metallic elements, but such a plane may have a still lower one. The traction is that of the cut of the lowest rigid work, and on the learned potential another cut's peak is over 10% lower in 4% of planes.", "doubts": ["Some of these results are doubtful; see the notes after them."], "rigid_work_of_separation_J_per_m2": {"r2SCAN": 3.6, "PBEsol": 3.71, "RPBE": 2.56, "r2SCAN+rVV10": 4.15}, "relaxed_work_of_separation_J_per_m2": {"r2SCAN": 3.26, "PBEsol": 3.39, "RPBE": 2.32, "r2SCAN+rVV10": 3.8}, "relaxed_work_of_separation_in_a_wider_cell_J_per_m2": {"r2SCAN": 3.08, "PBEsol": 3.18, "RPBE": 2.13, "r2SCAN+rVV10": 3.64}, "agreement_on_the_lowest_work": "The methods span 1.51 J/m², or 50% of their mean size.", "peak_traction_GPa": {"r2SCAN": 19.5, "PBEsol": 19.9, "RPBE": 14.5, "r2SCAN+rVV10": 21.0}, "agreement_on_the_traction": "The methods span 6.5 GPa, or 35% of their mean size.", "opening_at_the_peak_r2SCAN_ang": 0.6, "Griffith_toughness_r2SCAN_MPa_sqrt_m": [0.59, 0.72], "stiffness_along_the_normal_r2SCAN_GPa": 283, "cut": {"bonds_broken_in_the_cell": "6 Cu–Zn of 2.53 Å, 3 Cu–Cu of 2.92 Å, 3 Zn–Zn of 2.92 Å", "outermost_atoms": "1 Zn on the upper face and 1 Cu on the lower", "gap_between_its_atomic_planes_ang": 0.84, "bonds_broken_per_nm2": 81.3, "rigid_work_per_broken_bond_r2SCAN_eV": 0.28}, "perfect_crystal_r2SCAN": {"space_group": "Pm-3m (221)", "conventional_cell_to_which_the_indices_refer": {"a_ang": 2.919}, "atoms": [{"element": "Cu", "neighbours_ang": "8 Zn at 2.528, 6 Cu at 2.919", "bader_charge_e": -0.19}, {"element": "Zn", "neighbours_ang": "8 Cu at 2.528, 6 Zn at 2.919", "bader_charge_e": 0.19}]}, "rigid_opening_r2SCAN": {"columns": ["opening_ang", "energy_J_per_m2", "traction_GPa"], "rows": ["0 | 0.0 | 0.65", "0.15 | 0.101 | 11.2", "0.3 | 0.313 | 16.6", "0.45 | 0.583 | 18.8", "0.6 | 0.873 | 19.5", "0.8 | 1.258 | 18.8", "1.05 | 1.709 | 17.0", "1.4 | 2.246 | 13.6", "1.9 | 2.807 | 8.85", "2.6 | 3.256 | 4.24", "3.6 | 3.512 | 1.21", "apart | 3.596 | –"]}, "starts_on_the_coarser_mesh_r2SCAN": [{"start": "the rigid cut", "work_J_per_m2": 3.26, "ended": "as the one given"}, {"start": "a shake of the best", "work_J_per_m2": 3.26}, {"start": "the potential's lowest", "cells": 2, "cut": "another, which is stepped", "work_J_per_m2": 3.08, "ended": "as the one given"}, {"start": "the potential's lowest", "cells": 2, "cut": "another, which is stepped", "work_J_per_m2": 3.22}], "relaxed_slab_r2SCAN": {"work_function_eV": {"upper_face": 4.08, "lower_face": 4.22}, "outermost_atoms_of_the_upper_face": [{"element": "Zn", "depth_ang": 0.0, "moved_outwards_ang": -0.2, "moved_sideways_ang": 0.0, "neighbours_ang": "1 Cu at 2.433, 3 Cu at 2.483, 3 Zn at 2.715", "bader_charge_e": 0.19}, {"element": "Cu", "depth_ang": 0.7, "moved_outwards_ang": -0.05, "moved_sideways_ang": 0.0, "neighbours_ang": "3 Zn at 2.459, 4 Zn at 2.484, 3 Cu at 2.949", "bader_charge_e": -0.32}, {"element": "Zn", "depth_ang": 1.3, "moved_outwards_ang": 0.19, "moved_sideways_ang": 0.0, "neighbours_ang": "3 Cu at 2.459, 4 Cu at 2.639, 3 Zn at 2.715, 3 Zn at 3.037", "bader_charge_e": 0.16}, {"element": "Cu", "depth_ang": 2.43, "moved_outwards_ang": -0.1, "moved_sideways_ang": 0.0, "neighbours_ang": "1 Zn at 2.433, 1 Zn at 2.476, 3 Zn at 2.498, 3 Zn at 2.639, 3 Cu at 2.819, 3 Cu at 2.949", "bader_charge_e": -0.15}], "outermost_atoms_of_the_lower_face": [{"element": "Cu", "depth_ang": 0.0, "moved_outwards_ang": -0.28, "moved_sideways_ang": 0.0, "neighbours_ang": "1 Zn at 2.360, 3 Zn at 2.435, 3 Cu at 2.679", "bader_charge_e": -0.09}, {"element": "Zn", "depth_ang": 0.5, "moved_outwards_ang": 0.07, "moved_sideways_ang": 0.0, "neighbours_ang": "3 Cu at 2.435, 3 Cu at 2.491, 1 Cu at 2.585, 3 Zn at 3.025", "bader_charge_e": 0.13}, {"element": "Cu", "depth_ang": 1.22, "moved_outwards_ang": 0.18, "moved_sideways_ang": 0.0, "neighbours_ang": "3 Zn at 2.491, 4 Zn at 2.639, 3 Cu at 2.679, 3 Cu at 3.023", "bader_charge_e": -0.14}, {"element": "Zn", "depth_ang": 2.36, "moved_outwards_ang": -0.11, "moved_sideways_ang": 0.0, "neighbours_ang": "1 Cu at 2.360, 1 Cu at 2.473, 3 Cu at 2.491, 3 Cu at 2.641, 3 Zn at 2.814, 3 Zn at 3.025", "bader_charge_e": 0.2}], "structure": {"cell_ang": [[4.128, 0.0, 0.0], [2.064, 3.575, 0.0], [0.0, 0.0, 28.5]], "atoms_ang": ["Cu 2.064 1.192 6.528", "Zn 0.000 0.000 7.026", "Cu 4.128 2.383 7.751", "Zn 2.064 1.192 8.888", "Cu 6.192 3.575 9.611", "Zn 4.128 2.383 10.384", "Cu 8.257 4.767 11.361", "Zn 6.192 3.575 12.149", "Cu 10.321 5.959 12.992", "Zn 8.257 4.767 13.834", "Cu 12.385 7.150 14.677", "Zn 10.321 5.959 15.520", "Cu 14.449 8.342 16.362", "Zn 12.385 7.150 17.154", "Cu 16.513 9.534 18.124", "Zn 14.449 8.342 18.881", "Cu 18.577 10.726 19.630", "Zn 16.513 9.534 20.764", "Cu 20.642 11.917 21.367", "Zn 18.577 10.726 22.063"]}}, "slab_in_the_wider_cell_r2SCAN": {"cell": "4.13 × 7.15 Å", "sort": "a stepped cut, which shares the atoms otherwise between the sides", "work_function_eV": 4.42, "outermost_atoms_of_either_face": [{"element": "Cu", "depth_ang": 0.0, "neighbours_ang": "1 Zn at 2.383, 2 Zn at 2.468, 1 Zn at 2.525, 2 Cu at 2.582, 1 Cu at 2.611", "bader_charge_e": -0.13}, {"element": "Zn", "depth_ang": 0.3, "neighbours_ang": "2 Cu at 2.468, 2 Cu at 2.497, 1 Cu at 2.540, 1 Cu at 2.587, 1 Zn at 2.723", "bader_charge_e": 0.17}, {"element": "Zn", "depth_ang": 0.63, "neighbours_ang": "3 Cu at 2.513, 1 Cu at 2.525, 1 Cu at 2.597, 2 Zn at 2.665, 1 Zn at 2.819", "bader_charge_e": 0.19}, {"element": "Cu", "depth_ang": 1.11, "neighbours_ang": "2 Zn at 2.516, 1 Zn at 2.540, 2 Zn at 2.569, 2 Cu at 2.582, 2 Zn at 2.628, 1 Cu at 2.832", "bader_charge_e": -0.19}, {"element": "Cu", "depth_ang": 1.38, "neighbours_ang": "4 Zn at 2.500, 1 Zn at 2.522, 1 Zn at 2.597, 1 Cu at 2.611, 1 Zn at 2.641, 2 Cu at 2.777, 1 Cu at 2.810", "bader_charge_e": -0.23}], "structure": {"cell_ang": [[4.128, 0.0, 0.0], [0.0, 7.15, 0.0], [0.0, 0.0, 29.4]], "atoms_ang": ["Cu -2.064 0.901 6.601", "Cu -2.064 5.833 7.979", "Zn 0.000 -0.419 6.899", "Zn 2.064 3.346 7.232", "Cu -4.129 1.989 7.707", "Cu -4.129 6.930 9.479", "Zn -2.064 1.130 8.974", "Zn 0.000 4.501 8.461", "Cu -6.193 3.629 9.722", "Cu -6.193 8.400 11.410", "Zn -4.129 2.268 10.325", "Zn -2.064 5.998 10.497", "Cu -8.257 4.706 11.155", "Cu -8.257 9.534 12.992", "Zn -6.193 3.612 12.192", "Zn -4.129 7.116 12.099", "Cu -10.321 5.959 12.992", "Cu -10.321 10.726 14.677", "Zn -8.257 4.767 13.834", "Zn -6.193 8.342 13.834", "Cu -12.385 7.151 14.677", "Cu -12.385 11.918 16.362", "Zn -10.321 5.959 15.520", "Zn -8.257 9.534 15.520", "Cu -14.449 8.342 16.362", "Cu -14.449 13.171 18.199", "Zn -12.385 7.114 17.162", "Zn -10.321 10.760 17.255", "Cu -16.514 9.476 17.944", "Cu -16.514 14.248 19.632", "Zn -14.449 8.458 19.029", "Zn -12.385 11.879 18.857", "Cu -18.578 10.947 19.875", "Cu -18.578 15.888 21.647", "Zn -16.514 9.596 20.380", "Zn -14.449 13.376 20.893", "Cu -20.642 12.043 21.375", "Cu -20.642 16.976 22.753", "Zn -18.578 11.146 22.455", "Zn -16.514 14.530 22.122"]}}, "notes_on_the_results": {"doubts": ["The wider slab's relaxation reaches its held middle, whose bonds changed by up to 6.0% and whose forces reach 0.3 eV/Å. So a thicker slab may give a lower work."]}, "run_times": ["r²SCAN relaxation of the crystal, in VASP (2 atoms): 148 s on 16 vCPUs (Intel Xeon).", "a search of cuts and their faces on the learned potential PET-MAD, 2 runs (20 atoms): 127 to 146 s each on 16 vCPUs (Intel Xeon).", "r²SCAN relaxation of a slab, in VASP (20 atoms): 1,319 s on 16 vCPUs (AMD EPYC).", "r²SCAN relaxation of a slab, from a shake, in VASP (20 atoms): 1,240 s on 16 vCPUs (AMD EPYC).", "r²SCAN single point of the closed cell, in VASP (20 atoms): 517 s on 16 vCPUs (Intel Xeon).", "r²SCAN single point of a slab, in VASP, 2 runs (20 atoms): 569 to 651 s each on 16 vCPUs (AMD EPYC, Intel Xeon).", "r²SCAN single point of a partly opened cut, in VASP, 10 runs (20 atoms): 456 to 925 s each on 16 vCPUs (AMD EPYC, Intel Xeon).", "PBEsol relaxation of the crystal, in VASP (2 atoms): 32 s on 16 vCPUs (AMD EPYC).", "PBEsol single point of the closed cell, in VASP (20 atoms): 176 s on 16 vCPUs (AMD EPYC).", "PBEsol single point of a slab, in VASP, 2 runs (20 atoms): 300 to 305 s each on 16 vCPUs (AMD EPYC, Intel Xeon).", "PBEsol single point of a partly opened cut, in VASP (20 atoms): 282 s on 16 vCPUs (Intel Xeon).", "RPBE relaxation of the crystal, in VASP (2 atoms): 39 s on 16 vCPUs (AMD EPYC).", "RPBE single point of the closed cell, in VASP (20 atoms): 237 s on 16 vCPUs (AMD EPYC).", "RPBE single point of a slab, in VASP, 2 runs (20 atoms): 265 to 283 s each on 16 vCPUs (AMD EPYC, Intel Xeon).", "RPBE single point of a partly opened cut, in VASP (20 atoms): 298 s on 16 vCPUs (Intel Xeon).", "r²SCAN+rVV10 single point of the closed cell, in VASP (20 atoms): 535 s on 16 vCPUs (AMD EPYC).", "r²SCAN+rVV10 single point of a slab, in VASP, 2 runs (20 atoms): 512 to 821 s each on 16 vCPUs (Intel Xeon).", "r²SCAN+rVV10 single point of a partly opened cut, in VASP (20 atoms): 664 s on 16 vCPUs (AMD EPYC).", "a search of faces in a wider cell on the learned potential PET-MAD, 4 runs (40 atoms): 278 to 1,299 s each on 16 vCPUs (AMD EPYC, Intel Xeon).", "r²SCAN relaxation of a slab, in VASP, 3 runs (40 atoms): 1,355 to 2,800 s each on 32 vCPUs (AMD EPYC).", "r²SCAN single point of a slab, in VASP, 2 runs (40 atoms): 1,819 to 3,095 s each on 32 vCPUs (AMD EPYC).", "PBEsol single point of a slab, in VASP, 2 runs (40 atoms): 1,407 to 2,484 s each on 32 vCPUs (AMD EPYC, Intel Xeon).", "RPBE single point of a slab, in VASP, 2 runs (40 atoms): 1,154 to 1,769 s each on 32 vCPUs (Intel Xeon).", "r²SCAN+rVV10 single point of a slab, in VASP, 2 runs (40 atoms): 1,503 to 2,271 s each on 32 vCPUs (AMD EPYC).", "r²SCAN phonons and stiffness of the unstrained crystal, in VASP (32 atoms): 2,739 s on 32 vCPUs (AMD EPYC)."]}